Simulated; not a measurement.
{"material": "amorphous Sn₇₉Al₂₁ oxide", "nominal_atomic_percent": {"Al": 7.25, "O": 65.46, "Sn": 27.29}, "how_its_cells_were_made": "The learned potential PET-MAD-S 1.6 cooled 6 melts of about 100 atoms (starting temperature 3200 to 3700 K) at 71 to 81 K/ps, with its pressure corrected to DFT's, to 45% of their starting temperature, and then to 300 K in a few ps. VASP, in r²SCAN+rVV10 without spin, then relaxed each glass's atoms and volume at 0 K. Springs kept the hot anions from pairing. So fast a quench leaves more disorder than a real glass has, and the composition may really crystallise or unmix.", "cell": "Number 2 of 6. One cell's values scatter about the glass's.", "atoms_in_the_cell": {"Al": 6, "O": 63, "Sn": 27}, "structure": {"method": "A learned potential's quench, last relaxed in r²SCAN+rVV10 by our DFT code.", "cubic_cell_side_angstrom": 10.747, "positions_angstrom": {"Al": [[4.09, 10.52, 5.79], [1.25, 7.13, 1.8], [9.51, 4.62, 9.8], [5.5, 9.93, 2.68], [2.3, 9.66, 3.36], [4.85, 8.98, 8.23]], "O": [[4.41, 4.58, 5.78], [6.13, 8.07, 3.26], [4.78, 4.48, 10.68], [6.38, 10.08, 8.32], [3.78, 9.47, 2.43], [8.7, 0.35, 9.07], [9.75, 6.42, 6.06], [0.12, 3.44, 9.81], [7.86, 9.45, 5.44], [9.54, 3.81, 5.14], [7.09, 1.23, 6.75], [9.69, 4.86, 0.83], [9.92, 10.26, 1.93], [4.68, 8.67, 6.49], [1.87, 0.45, 2.51], [8.36, 3.27, 9.54], [1.35, 0.54, 7.73], [4.33, 6.83, 1.27], [5.34, 3.38, 8.24], [2.52, 10.17, 5.07], [6.67, 6.6, 5.99], [8.54, 8.33, 7.89], [7.21, 10.46, 2.76], [4.08, 6.15, 7.84], [4.91, 4.98, 3.08], [8.88, 1.42, 3.68], [9.18, 7.84, 3.65], [0.79, 1.74, 4.91], [6.68, 2.6, 4.12], [5.7, 9.5, 0.79], [1.87, 8.45, 0.77], [5.26, 10.12, 4.51], [0.07, 5.97, 3.11], [1.12, 6.18, 8.11], [2.53, 2.99, 0.67], [9.33, 6.25, 9.21], [10.74, 10.17, 4.2], [0.35, 8.84, 9.16], [6.84, 5.38, 8.96], [8.3, 8.91, 10.57], [0.43, 0.32, 10.42], [1.9, 5.5, 1.29], [10.27, 2.2, 1.31], [5.89, 1.47, 9.77], [1.81, 3.57, 6.67], [3.27, 0.11, 10.69], [0.82, 3.34, 3.03], [4.45, 1.62, 5.82], [7.47, 6.56, 0.88], [1.59, 8.05, 3.34], [7.72, 5.56, 3.36], [0.41, 8.61, 6.28], [9.53, 0.74, 6.37], [6.86, 3.45, 1.32], [8.04, 1.04, 0.63], [7.28, 4.04, 6.31], [3.35, 8.77, 9.22], [5.22, 1.0, 2.13], [3.53, 2.9, 2.98], [4.04, 10.71, 7.65], [5.72, 7.89, 9.34], [1.61, 5.77, 5.18], [10.38, 7.48, 1.05]], "Sn": [[6.02, 6.37, 2.24], [5.35, 1.46, 7.77], [4.78, 3.14, 4.5], [2.52, 5.38, 6.99], [8.84, 9.79, 3.6], [0.72, 0.01, 5.99], [10.41, 7.44, 7.85], [6.97, 10.49, 10.3], [0.69, 3.84, 1.07], [1.94, 10.25, 9.25], [6.15, 8.41, 5.22], [8.25, 2.26, 5.5], [3.68, 4.59, 1.5], [9.13, 6.33, 2.09], [10.29, 9.28, 0.23], [5.7, 5.14, 7.28], [0.27, 7.29, 4.68], [6.38, 3.52, 10.1], [0.1, 1.27, 3.0], [3.85, 8.66, 0.47], [8.23, 5.45, 5.29], [3.35, 1.35, 1.51], [0.85, 3.78, 4.97], [7.18, 1.77, 2.3], [7.54, 7.24, 9.56], [9.65, 1.73, 10.18], [8.21, 10.27, 7.32]]}}, "density": {"method": "The volume that VASP's r²SCAN+rVV10 gave after the learned potential's quench.", "known_error": "It was 4% from the measured density (root mean square) in 45 oxide glasses and dense films.", "g_per_cm3": 5.85}, "thermal_conductivity": {"method": "Calculated by the harmonic theory of Allen and Feldman, in r²SCAN+rVV10 without spin, by our plane-wave PAW DFT code. That relaxed the cell's atoms again at its volume, to 0.003 eV/Å, and found its force constants by perturbation theory, at 500 eV and Γ. They were interpolated to 4×4×4 wavevectors, with the long-ranged forces of the Born charges. A mode's diffusivity sums its couplings to the others by the heat flux, and we gave that sum's delta function a Gaussian's standard deviation of 1.2 meV, which is four spacings of the lower half of the modes. The modes have Bose–Einstein statistics, and the structure is frozen at every temperature. Anharmonicity, the long free paths of sound waves, any electrons' heat and a film's interfaces are left out.", "known_error": "It usually reads low, and it failed its check on films. For about 55 bulk oxide glasses at room temperature, it gave a median 0.8 of the measured value, and 0.65 to 1.1 for eight in ten. About a quarter of those were measured as diffusivities, which we multiplied by our own heat capacities. For 19 oxide and nitride films the median was 0.8 too, but that range was 0.5 to 1.6, and it predicted the changes between one laboratory's films no better than assuming none. In–Zn and In–Ga–Zn oxides read 0.45 to 0.75, and no oxide of Hf or Zr could be checked. Other temperatures are nearly unchecked, and the cold values can be much lower still, as Si₃N₄'s was at 100 K.", "at_300_k_w_per_m_k": 0.766, "along_x_y_and_z_at_300_k_w_per_m_k": [0.757, 0.778, 0.763], "by_temperature_w_per_m_k": {"100 K": 0.396, "150 K": 0.54, "200 K": 0.641, "250 K": 0.714, "300 K": 0.766, "400 K": 0.832, "500 K": 0.869, "600 K": 0.891}}, "dielectric_response": {"method": "Perturbation theory in r²SCAN+rVV10 by our DFT code, on a shifted 2×2×2 mesh, with the ions' part from the harmonic modes at Γ. One soft mode can dominate that part in a cell.", "known_error": "These weren't themselves checked against measurements. In 356 oxide cells both constants were a median 2% above those of a method in VASP, whose static constant erred by about 25% against measured oxides. That one was 1.6 to 1.8 times too high for five of nine films with much La or Zr, and only 0.4 to 0.6 of the four highest measured constants, those of Nb₂O₅, SrTa₂O₆, LaLuO₃ and a bismuth borate.", "electronic_dielectric_constant": 3.89, "static_dielectric_constant": 12.5, "mean_born_charges_e": {"Al": 2.94, "O": -2.0, "Sn": 4.01}}, "run_times": ["r²SCAN+rVV10 relaxation, perturbation theory with a field and Allen–Feldman sums in our DFT code (96 atoms): 986 s on 16 vCPUs (AMD EPYC)."]}